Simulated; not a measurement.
{"formula": "BaMg2Au2Sn2", "space_group": "R-3m", "property": "optical response and colour of a metal", "method": {"name": "r²SCAN", "program": "dft", "known_error": "In our tests on 21 metals, its reflectance near 633 nm missed the measured one by 4 percentage points in the median, but by 19 to 28 in copper, TiN and AuAl₂, and in an earlier test by 38 in VN."}, "notes": ["The spectrum is that of independent particles, without local fields or spin–orbit coupling. The free electrons' damping isn't calculated, but taken as 0.1 eV. The transitions between bands are smeared by 0.1 eV, and their lifetimes, which would smooth peaks and dips, are left out.", "A reflectance is a flat surface's at normal incidence, and the colour is that of its mirror reflection in daylight. They and ε are means over polarisations. The film is free-standing and has that mean ε, and the sunlight is AM1.5G. The sphere is far smaller than the wavelength, and a value for a range is a mean over photon energy.", "r²SCAN puts the filled d bands of Au too high, so any transitions from them begin too low, in a true metal by some tenths of an eV.", "The lowest plasmon is taken as the first energy at which ε₁ rises through zero with an ε₂ under 2, or under 5 if that zero is sharp. The strongest peak of energy loss can lie far higher. Over 8 eV ε₁ often grazes zero, so the plasmon can be many eV wide, and another zero could have counted. Its energy hasn't been tested against measurement."], "values": {"unscreened_plasma_energy_of_free_electrons_eV": 4.06, "least_unscreened_plasma_energy_over_polarisations_eV": 3.11, "polarisation_of_plasmon_and_onset": "across c", "lowest_plasmon_eV": 11.23, "interband_onset_eV": null, "reflectance_percent": {"450 nm": 49, "550 nm": 44, "633 nm": 43, "650 nm": 43}, "permittivity_at_633_nm": {"ε1": 7.9, "ε2": 14}, "interband_ε2": {"0.5 eV": 18, "0.75 eV": 11, "1 eV": 12, "1.25 eV": 11, "1.5 eV": 13, "2 eV": 14, "3 eV": 17, "5 eV": 4.3}, "colour_CIELAB": {"L*": 73, "a*": -1, "b*": -5, "C*": 5}, "sunlight_absorbed_by_an_opaque_piece_percent": 52, "daylight_through_a_10_nm_film_percent": 27, "width_of_hyperbolic_range_eV": 0.0, "absorption_of_a_small_sphere_in_water_um2_per_um3": {"400 to 700 nm": 11, "700 to 1350 nm": 7.1}, "mean_interband_ε2_from_800_to_2500_nm": 12}, "structure": {"cell": {"a": 4.681, "c": 27.774}, "sites": [["Ba", "3a", 0, 0, 0], ["Mg", "6c", 0, 0, 0.1386], ["Au", "6c", 0, 0, 0.4419], ["Sn", "6c", 0, 0, 0.2497]], "relaxed_in": "r²SCAN", "starting_structure": "a calculated one from the Alexandria database"}, "ground_state": {"method": "r²SCAN", "program": "dft", "energy_above_hull_meV_per_atom": 52, "magnetic_order": "none"}, "notes_on_the_results": {"notes": ["The free electrons' plasma energy is 4.06 eV (4.5 across c and 3.1 along c). The plasmon is given for light polarised across c, where the crystal conducts best. That polarisation's ε₁ first rises through zero at 1.23 eV, but with an ε₂ of 13 that is too damped to count as a plasmon. The lowest zero that is sharp, or has little loss, is the plasmon at 11.23 eV.", "Up to 8 eV, the mean ε₂ of the transitions between bands has a local peak of 20 at 2.6 eV. For light polarised across c, the ε₂ of the transitions between bands is already over 1 at 0.3 eV, the lowest energy that is looked at, so no onset is given. A clear window, in which it stays under 1 just above the plasmon, is looked for only where the plasmon lies under 5 eV.", "At 633 nm, depending on the polarisation, it reflects 44% across c and 40% along c, a contrast of 5 points by the unrounded values.", "The absorption of a small sphere of it in water has no strong, clear peak between 0.5 and 5 eV, but rises to 115 μm² per μm³ by 5 eV. The sphere's plasmon needs ε₁ near −3.5 and a small ε₂.", "From 2.77 eV to 3.77 eV, ε₁ is negative for one polarisation and positive for another, and that is the widest of several such stretches. But to count as hyperbolic it has to be larger in size than ε₂ in both, and no such range is 0.05 eV wide. Within that stretch it comes nearest at 3.47 eV, where ε is −7.6 + 15i across c and 9.0 + 17i along c."]}, "run_times": {"this_property": ["r²SCAN single point with independent-particle optics (7 atoms, 392 k-points, 103 bands, k·p interpolation between the k-points): 57 s on 4 vCPUs (AMD EPYC)."]}}